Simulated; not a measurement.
{"formula": "LiAlAs2O7", "space_group": "C2", "property": "effective masses", "method": {"name": "r²SCAN without spin–orbit coupling or phonons, as the bare bands' conductivity masses, averaged over each edge's carriers at 300 K", "program": "The DFT code and BoltzTraP2 26.3.1", "known_error": "We have no test on bands as narrow as its holes', whose masses depend strongly on the functional, and whose real carriers often hop as small polarons, while in our tests the electrons' masses of 12 semiconductors were 8% off HSE06's."}, "notes": ["A carrier's mass is the harmonic mean over directions.", "The distance to the next band is the least at one k-point, among the states within 0.1 eV of the edge.", "Coordinates of k are in the reciprocal axes of the conventional cell.", "The remaining notes are on the crystal's structure and ground state.", "The gap in r²SCAN is typically 20 to 30% too narrow, by our tests."], "values": {"electron_mass_mₑ": 0.48, "electron_masses_by_direction_mₑ": {"at 32° from c": 0.43, "at 32° from the normal to the bc plane": 0.5, "along b": 0.54}, "electron_density_of_states_mass_mₑ": 0.48, "effective_density_of_conduction_states_at_300_K_per_cm3": 8.3e+18, "conduction_bottom_at": "Γ", "distance_to_the_next_conduction_band_eV": 2.86, "hole_mass_mₑ": 3.2, "hole_masses_by_direction_mₑ": {"along b": 1.7, "at 4° from c": 5.4, "at 4° from the normal to the bc plane": 6.7}, "hole_density_of_states_mass_mₑ": 5.3, "effective_density_of_valence_states_at_300_K_per_cm3": 3.1e+20, "valence_top_at": "near k = (0.09, 0, 0.39)", "distance_to_the_next_valence_band_eV": 0.19}, "structure": {"cell": {"a": 6.595, "b": 8.008, "c": 4.642, "beta": 104.28}, "sites": [["Li", "2a", 0, 0, 0], ["Al", "2a", 0, 0.3749, 0], ["As", "4c", 0.2142, 0.7175, 0.406], ["O", "2b", 0, 0.8115, 0.5], ["O", "4c", 0.1056, 0.1972, 0.2706], ["O", "4c", 0.1487, 0.5302, 0.2641], ["O", "4c", 0.2459, 0.3583, 0.8418]], "relaxed_in": "r²SCAN", "starting_structure": "a calculated one from the Materials Project"}, "ground_state": {"method": "r²SCAN", "program": "dft", "energy_above_hull_meV_per_atom": 0, "magnetic_order": "none"}, "run_times": {"this_property": ["r²SCAN single point with band energies, 3 runs (11 atoms, 80 k-points): from 7 s (bands at 1 k-point) to 18 s (bands at 125 k-points) on 4 vCPUs (AMD EPYC), summing to 42 s.", "r²SCAN single point with band energies, 3 runs (11 atoms, 80 k-points): from 7 s (bands at 289 k-points) to 11 s (bands at 320 k-points) on 16 vCPUs (AMD EPYC), summing to 26 s.", "BoltzTraP2, band interpolation and Boltzmann transport (11 atoms, 4 bands, 498 irreducible k-points): 8 s on 4 vCPUs (AMD EPYC).", "Together these used 10 vCPU-minutes."]}}